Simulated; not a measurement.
{"formula": "Sb2Se3", "space_group": "Pnma", "property": "a dopant's or impurity's charge states, levels and formation energy", "of": {"defect": "Ga on Sb's site", "site": ["Sb", "4c", 0.3552, 0.25, 0.9615]}, "series": ["Guests on Sb's site in Sb2Se3 (Pnma)", "Ga on Sb's site in different crystals"], "results": {"r²SCAN+rVV10": {"method": {"name": "r²SCAN+rVV10 supercell at one k-point, searched from several starting structures in PBEsol, corrected for its size, and set against HSE06's band edges, with the energies of the states that are stable or nearly so from a larger supercell of 120 atoms at four k-points", "program": "VASP 6.6.1 for the supercells and the alignment of the band edges, and our DFT code for the host's permittivities, gap in HSE06 and competing phases, with our own scripts for the search, the relaxations and the size correction", "known_error": "As it's run here, against 16 measured levels of s and p elements on a site (12 in Si or Ge), this method was 0.09 eV off on average, or 7% of the gap (34% at worst), where guessing mid-gap is 31% off. That passed our mark. It gave no value for 2 more. The tests of the method as it's run here weren't blind: the calculation, and our rules for which values count, were refined after results on those cases had been seen, though nothing was fitted to them. Formation energies were checked only for 8 interstitial 3d metals in Si, and were 0.43 eV (16%) from measured ones on average, and mostly too low.", "formation_energies": "They are VASP's, all lowered by 0.02 eV, which is our DFT code's difference from it on single points at a charge of 0, each with its own elements. That is because VASP's PAW files here are lighter."}, "values": {"host_band_gap_in_HSE06_eV": 1.41, "stable_charges": [0, -2], "further_charges_may_be_stable": true, "transition_levels": [{"charges": "0/-2", "above_valence_band_eV": 1.22, "below_conduction_band_eV": 0.19}], "formation_energy_with_fermi_level_at_valence_band_top_eV": {"0": 0.73, "-1": 2.21, "-2": 3.17}, "formation_energy_with_fermi_level_in_mid_gap_eV": 0.73, "growth_for_these_energies": {"favours_the_defect": "most", "chemical_potentials_from_elements_at_0_K_eV": {"Ga": -1.02, "Sb": 0.0}, "in_equilibrium_with": ["solid Ga₂Se₃ from the Materials Project"]}}, "bader_charges": {"method": "Bader's partition of r²SCAN+rVV10's density in our DFT code, on VASP's structures and spins, in units of e. They are usually much smaller than formal charges.", "by_the_cell's_charge": {"0": {"guest": 1.06, "atom_that_it_replaces": 1.0, "nearest_neighbours": [{"element": "Se", "count": 4, "mean_charge": -0.68, "in_the_perfect_crystal": -0.67}]}, "−2": {"guest": 0.55, "atom_that_it_replaces": 1.0, "nearest_neighbours": [{"element": "Se", "count": 7, "mean_charge": -0.71, "in_the_perfect_crystal": -0.67}]}}}, "second_code": {"method": "Our DFT code repeated the stable states in r²SCAN+rVV10 as single points on VASP's structures and spins, with its own PAW files and its own energies of the elements. It then searched each for a lower electronic state, with the spin free and the atoms held. The structures, the band edges, any change in a larger supercell and any hydrogen-like estimate are taken from the first calculation, so those aren't checked.", "levels_above_valence_band": {"(0/−2)": {"VASP_eV": 1.22, "dft_eV": 1.24, "difference_as_percent_of_the_gap": 1.2}}, "formation_energy_from_the_elements_in_mid_gap": {"VASP_eV": -0.27, "dft_eV": -0.29, "difference_as_percent": -5.9}, "search_by_charge": {"0": "It found no state more than 0.05 eV lower.", "−2": "It found no state more than 0.05 eV lower."}}}, "HSE06": {"method": {"name": "HSE06 supercell at one k-point, with the atoms relaxed from where r²SCAN+rVV10 left them after a search in PBEsol, and corrected for its size, with r²SCAN+rVV10's changes of energy in a larger supercell of 120 atoms at four k-points", "program": "Our DFT code, after the semilocal runs in VASP 6.6.1, with our own scripts for the search, the relaxations and the size correction", "known_error": "As it's run here, against 18 measured levels of s and p elements on a site (13 in Si or Ge), this method was 0.08 eV off on average, or 9% of the gap (36% at worst), and mostly too high, where guessing mid-gap is 32% off. That passed our mark. The tests of the method as it's run here weren't blind: the calculation, and our rules for which values count, were refined after results on those cases had been seen, though nothing was fitted to them."}, "values": {"host_band_gap_eV": 1.44, "stable_charges": [0, -2], "further_charges_may_be_stable": true, "transition_levels": [{"charges": "0/-2", "above_valence_band_eV": 1.27, "below_conduction_band_eV": 0.17}]}}, "DD-RSH-CAM": {"method": {"name": "DD-RSH-CAM supercell at one k-point, with the atoms relaxed from where r²SCAN+rVV10 left them after a search in PBEsol, and corrected for its size, with r²SCAN+rVV10's changes of energy in a larger supercell of 120 atoms at four k-points", "program": "Our DFT code, after the semilocal runs in VASP 6.6.1, with our own scripts for the search, the relaxations and the size correction", "known_error": "As it's run here, against 16 measured levels of s and p elements on a site (13 in Si or Ge), this method was 0.10 eV off on average, or 10% of the gap (42% at worst), and mostly too high, where guessing mid-gap is 31% off. That passed our mark. It gave no value for 2 more. The tests of the method as it's run here weren't blind: the calculation, and our rules for which values count, were refined after results on those cases had been seen, though nothing was fitted to them."}, "values": {"host_band_gap_eV": 1.37, "stable_charges": [0, -2], "further_charges_may_be_stable": true, "transition_levels": [{"charges": "0/-2", "above_valence_band_eV": 1.24}]}}}, "formation_energy_from_the_elements_in_mid_gap": {"about": "The guest comes from its element at 0 K, and any atom that it replaces returns to its own, so no compound limits their chemical potentials. The Fermi level is in the middle of HSE06's gap, and each method has its own lowest charge there. The elements have r²SCAN's structures and magnetic orders in each method, but for weak moments and moves worth under 0.05 eV, and any change that r²SCAN found in a larger supercell is added in each. Unless it's noted otherwise, the r²SCAN and rev-vdW-DF2 values are VASP's, shifted by our DFT code's difference from it on single points in r²SCAN. The HSE06 value comes from the same code and supercells as its levels, with no dispersion forces. The rev-vdW-DF2 value comes from single points in VASP on r²SCAN's structures and spins, at each charge within 0.5 eV of the lowest in r²SCAN. HSE06's and rev-vdW-DF2's formation energies haven't been checked against measurements.", "r²SCAN+rVV10": {"program": "VASP, shifted towards our DFT code", "charge": 0, "energy_eV": -0.29}, "HSE06": {"program": "our DFT code", "charge": 0, "energy_eV": -0.43, "by_charge_with_fermi_level_at_valence_band_top_eV": {"0": -0.43, "−2": 2.1}}, "rev-vdW-DF2": {"program": "VASP, shifted towards our DFT code", "charge": 0, "energy_eV": -0.09}, "agreement": {"on_the_sign": "too near zero to tell", "spread_eV": 0.34, "spread_as_percent_of_the_mean_size": 126}}, "explaining_quantities": {"about": "These are for the first supercell, and the charges that came out stable, except those whose energy is only an estimate. Each functional relaxes from the last one's structure, and stops once it's predicted to gain under 8 meV more (16 in r²SCAN, after its first step), so distances may be a few hundredths of an Å off its own minimum, or still the last one's. One k-point can split bonds that should be equal, by as much as 6% for a soft centre in a narrow gap, and so a splitting of that size doesn't show a real distortion. A guest's move off its site may be false too. Orbitals are Kohn–Sham ones at the supercell's one k-point, which misses the band edges, and count from that functional's own valence-band top with no correction for the cell's charge, so they aren't transition levels. The nearest atoms needn't all be bonded.", "host_band_edges_on_r²SCAN+rVV10's_structure_with_the_mean_potentials_aligned": {"r²SCAN+rVV10": {"valence_band_top_eV": 0.0, "conduction_band_bottom_eV": 1.09}, "HSE06": {"valence_band_top_eV": -0.21, "conduction_band_bottom_eV": 1.21}}, "host_static_permittivity_in_r²SCAN_principal_values": [12.8, 101.4, 108.6], "r²SCAN+rVV10": {"moments_and_shares": "within VASP's atomic spheres", "nearest_atoms_of_the_replaced_atom_Å": {"Se": [2.6, 2.8, 2.81, 2.99, 3.01]}, "by_charge": {"0": {"nearest_atoms_Å": {"Se": [2.38, 2.47, 2.49, 2.51, 3.45]}, "guest_off_its_site_Å": 0.78, "largest_move_of_a_host_atom_Å": 0.56, "the_cell's_moment_μB": 0, "highest_filled_orbital": {"eV": -0.1, "percent_on_the_guest": 0}, "lowest_empty_orbital": {"eV": 1.31, "percent_on_the_guest": 2}}, "-2": {"no_atom_moved_in_this_functional": true, "nearest_atoms_Å": {"Se": [2.77, 2.92, 2.93, 3.02, 3.04, 3.26, 3.3]}, "guest_off_its_site_Å": 0.33, "largest_move_of_a_host_atom_Å": 0.2, "the_cell's_moment_μB": 0, "highest_filled_orbital": {"percent_on_the_guest": 32}, "lowest_empty_orbital": {"eV": 1.36, "percent_on_the_guest": 1}}}}, "HSE06": {"moments_and_shares": "Hirshfeld's and Voronoi's, in our DFT code", "nearest_atoms_of_the_replaced_atom_Å": {"Se": [2.58, 2.79, 2.8, 2.97, 2.99]}, "by_charge": {"0": {"nearest_atoms_Å": {"Se": [2.38, 2.47, 2.49, 2.5, 3.45]}, "guest_off_its_site_Å": 0.79, "largest_move_of_a_host_atom_Å": 0.56, "the_cell's_moment_μB": 0, "highest_filled_orbital": {"eV": -0.11, "percent_on_the_guest": 0}, "lowest_empty_orbital": {"eV": 1.73, "percent_on_the_guest": 1}}, "-2": {"nearest_atoms_Å": {"Se": [2.79, 2.96, 2.96, 3.02, 3.04, 3.31, 3.33]}, "guest_off_its_site_Å": 0.33, "largest_move_of_a_host_atom_Å": 0.23, "the_cell's_moment_μB": 0, "highest_filled_orbital": {"percent_on_the_guest": 26}, "lowest_empty_orbital": {"eV": 1.8, "percent_on_the_guest": 0}}}}, "DD-RSH-CAM": {"moments_and_shares": "Hirshfeld's and Voronoi's, in our DFT code", "nearest_atoms_of_the_replaced_atom_Å": {"Se": [2.58, 2.79, 2.8, 2.98, 3.0]}, "by_charge": {"0": {"nearest_atoms_Å": {"Se": [2.39, 2.48, 2.5, 2.51, 3.44]}, "guest_off_its_site_Å": 0.78, "largest_move_of_a_host_atom_Å": 0.55, "the_cell's_moment_μB": 0, "highest_filled_orbital": {"eV": -0.12, "percent_on_the_guest": 0}, "lowest_empty_orbital": {"eV": 1.65, "percent_on_the_guest": 2}}, "-2": {"nearest_atoms_Å": {"Se": [2.77, 2.93, 2.93, 3.02, 3.04, 3.28, 3.32]}, "guest_off_its_site_Å": 0.32, "largest_move_of_a_host_atom_Å": 0.21, "the_cell's_moment_μB": 0, "highest_filled_orbital": {"eV": 0.51, "percent_on_the_guest": 28}, "lowest_empty_orbital": {"eV": 1.72, "percent_on_the_guest": 0}}}}}, "structure": {"host": {"relaxed_in": "r²SCAN+rVV10", "relaxed_by": "our DFT code", "cell": {"a": 12.011, "b": 3.989, "c": 11.609}, "sites": [["Sb", "4c", 0.0304, 0.25, 0.171], ["Sb", "4c", 0.3552, 0.25, 0.9615], ["Se", "4c", 0.0531, 0.25, 0.6286], ["Se", "4c", 0.2104, 0.25, 0.3061], ["Se", "4c", 0.3721, 0.25, 0.5542]], "starting_structure": "a measured one from the Crystallography Open Database"}, "defect_in_r²SCAN+rVV10": {"supercell_vectors_Å": [[0.0, 0.0, -11.609], [0.0, -11.966, 0.0], [-12.011, 0.0, 0.0]], "the_16_nearest_atoms_from_the_guest_by_charge_Å": {"0": [["Se", 2.23, 0.3, -0.78], ["Se", -1.24, -1.69, -1.3], ["Se", -1.15, 1.97, -0.99], ["Se", 0.44, -1.34, 2.08], ["Se", 0.68, 2.28, 2.5], ["Sb", 0.95, -1.78, -2.96], ["Sb", 2.97, -1.61, 1.29], ["Sb", 0.89, 2.21, -2.78], ["Sb", -0.54, -3.69, 0.47], ["Se", -3.21, -1.76, 1.61], ["Sb", 3.06, 2.34, 1.42], ["Se", 1.88, -3.73, -0.53], ["Se", -0.25, 0.24, -4.21], ["Se", -3.2, 2.25, 1.63], ["Sb", -0.43, 4.17, 0.69], ["Se", 1.89, 4.28, -0.49]], "-2": [["Se", 2.5, 0.0, -1.2], ["Se", -0.66, 2.03, -2.0], ["Se", -0.64, -2.04, -2.0], ["Se", 1.35, -2.02, 1.8], ["Se", 1.36, 2.04, 1.8], ["Se", -2.44, 1.96, 0.91], ["Se", -2.43, -2.04, 0.91], ["Sb", 0.2, 3.94, -0.27], ["Sb", 0.21, -3.96, -0.27], ["Se", -1.51, -0.01, 3.79], ["Sb", 3.61, -1.91, 0.56], ["Sb", 3.61, 1.93, 0.54], ["Sb", 1.48, 1.96, -3.5], ["Sb", -3.66, -0.04, 2.2], ["Sb", 1.49, -2.01, -3.5], ["Sb", 2.43, 0.02, 4.01]]}}}, "notes": {"on all the methods": ["Charges from 0 to −2 were calculated, in a supercell of 60 atoms whose images lie 11.6 Å apart. There, at one mean-value k-point, away from Γ, VASP relaxed 71 defect structures with PBEsol, and then, with r²SCAN+rVV10, the best at each charge that the defect held. A relaxation stops, often at its first step in the second functional, once it is predicted to gain under 4 meV more in the first or 8 meV in the second (16 after its first step), and that gain is counted. One that runs out of steps may have up to 50 meV left. The size correction (after Kumagai and Oba) uses a static permittivity of 13 to 109 by axis. Of the structures in PBEsol, 28 began from random distortions on the reported site, at charges of 0, −1 and −2, and two of these came to no usable end. Where PBEsol left other forms near the best there, the lowest few were relaxed in r²SCAN+rVV10 too. Last, five in PBEsol began from the best structure of a nearby charge. That stage found no clearly lower state that is counted. Each of two sites of Sb had its own search through the charges. The numbers here are for the site Sb2, on which the defect costs least in r²SCAN+rVV10, to within 0.05 eV, at a charge of 0.", "No run was made at a positive charge, since the search stops where PBEsol shows no level of the defect's own for more holes, so such a state isn't ruled out. That near the conduction-band bottom, and at so high a charge, (0/−2) may not lie in the gap at all, given the error of the correction for the cell's size. No sure result came of the search for a distortion that traps a hole at a charge of −2, so a lower state at a charge of −1 may have been missed.", "The levels on the other site are only for information, and are from r²SCAN+rVV10's energies in the first supercell, counted from HSE06's valence-band top. On Sb1 it costs 0.19 eV more in mid-gap, and has (0/−2) at 1.07 eV.", "Only the nearest neighbours are listed, so longer bonds may be left out.", "An element's sites are numbered in the order in which the structure lists them.", "Every value leaves out spin–orbit coupling, which in r²SCAN+rVV10 narrows the host's gap by 0.09 eV (8%).", "The host was relaxed with its symmetry kept. On a coarser k-mesh that both codes took, VASP's gap with the supercell's PAW files differs from our DFT code's in HSE06 by −0.030 eV (−2.1%), and in DD-RSH-CAM by −0.054 eV (−4.0%). The conduction-band bottom is set by our DFT code's gap, so depths below it from VASP's cells would change by as much against VASP's own.", "DD-RSH-CAM's share of exact exchange comes from the electronic permittivity in r²SCAN, and wasn't made self-consistent. Fitted to the screening in the random-phase approximation on r²SCAN's bands, its inverse range is 1.19 Å⁻¹.", "The search can still miss a lower structure. In 91 settled defects of a random sample, twelve further random starting structures at each charge that they held lowered the least energy at some Fermi level by over 0.1 eV in 11, in r²SCAN's first supercell. The median of those falls was 0.4 eV (17% of the gap), and the largest 1.9 eV. Counting unstable charges too, 27 of 424 states fell by over 0.1 eV. This record's values include no such further random structures.", "To scale any error here, 0.1 eV is 7.1% of this crystal's gap in HSE06. The tests and other runs of ours that the methods' notes cite mostly used earlier builds of the programs."], "on r²SCAN+rVV10": ["Aligned by the mean electrostatic potential, HSE06's valence-band top lies 0.21 eV below r²SCAN+rVV10's, and its conduction-band bottom 0.12 eV above r²SCAN+rVV10's, whose gap is 1.09 eV with the supercell's settings. Unless it is said below, a deep level stays put while those edges move, so its depth changes by that edge's shift.", "With r²SCAN+rVV10, VASP also relaxed the states that are stable or nearly so in a larger supercell, of 120 atoms whose images lie 16.7 Å apart, and corrected them likewise. That changed their energies by 0.00 eV at 0, 0.00 eV at −1 and +0.03 eV at −2. In that cell they and the perfect crystal were last relaxed with four k-points in place of one, which by itself changed their energies by up to 0.01 eV, except that a state with a trapped or a widely spread carrier kept one, and takes that change from a state without it. The results include those changes, while the structures and the relaxation that follows a capture are the first cell's. Any other charge takes the change of the nearest one that was repeated. Counting from the valence-band top, the first cell alone gave (0/−2) at 1.21 eV.", "The level (0/−2) takes more than one electron at once (negative U), and there the charge −1 lies 0.26 eV higher.", "At a charge of −2, it has 7 Se at 2.77 to 3.30 Å, where Sb had 5 Se at 2.60 to 2.99 Å, and lies 0.3 Å off the site. At a charge of 0, it has 4 Se at 2.38 to 2.51 Å, where Sb had 5 Se at 2.60 to 2.99 Å (of which 1 Se is now 3.45 Å away), and lies 0.8 Å off the site.", "The following capture's numbers are only for information, and aren't settled, since a carrier has a wide orbital, which so small a cell confines. At a charge of −2 the defect can capture a hole from the valence-band top, which frees 0.96 eV. The atoms then move, by 8.2 amu^½ Å in mass-weighted distance. Any error in HSE06's gap passes into these energies. This capture is at the level (−1/−2), 0.96 eV above the valence-band top and 0.45 eV below the conduction-band bottom. That isn't among the levels above, since the state at a charge of −1 misses being stable by 0.26 eV where it comes nearest. In that state, with one unpaired electron and 42% of the atoms' spin on one Ga, it has 5 Se at 2.49 to 2.86 Å, where Sb had 5 Se at 2.60 to 2.99 Å, and lies 0.3 Å off the site.", "The chemical potentials rest on energies at 0 K in r²SCAN+rVV10, by our DFT code, of the elements, the host and any competing phases, each relaxed within its symmetry and searched for lower magnetic states in small cells. Those phases were picked from lists of known and predicted crystals by earlier calculations and learned potentials' estimates, so one may have been missed. Unmeasured cells that seem to be only the host with a little of the guest weren't counted.", "The formation energy depends only on the difference between the two chemical potentials, and other pairs may give the same."], "on HSE06": ["Our DFT code then relaxed the perfect cell and three of the defect's structures in HSE06, on the same lattice but without dispersion forces. The perfect cell's atoms moved by up to 0.03 Å, which gained 0.14 eV, and the defect's structures were given the same moves beforehand. The valence-band top and the gap of 1.44 eV are HSE06's by our DFT code for the crystal's own cell, whose atoms were relaxed likewise, but on a k-mesh and with its symmetry kept. That widened the gap by 0.03 eV.", "At each structure's end our DFT code searched for a lower electronic state, with the net spin free. The atoms were held in that search, so it can miss a state that is lower only once they have moved. For the states that count it found none more than 0.03 eV lower.", "With r²SCAN+rVV10, VASP also relaxed the states that are stable or nearly so in a larger supercell, of 120 atoms whose images lie 16.7 Å apart, and corrected them likewise. That changed their energies by 0.00 eV at 0, 0.00 eV at −1 and +0.03 eV at −2. In that cell they and the perfect crystal were last relaxed with four k-points in place of one, which by itself changed their energies by up to 0.01 eV, except that a state with a trapped or a widely spread carrier kept one, and takes that change from a state without it. HSE06 wasn't run in that cell, and its energies at those charges are given the same changes. Any other charge takes the change of the nearest one that was repeated.", "As the Fermi level rises through the gap, the defect's charge goes from 0 to −2. (0/−2) lies 1.27 eV above the valence-band top and 0.17 eV below the conduction-band bottom. It takes more than one electron at once (negative U), and there the charge −1 lies 0.21 eV higher. No positive state was found to be stable in the gap.", "Counting from the valence-band top, the study from r²SCAN+rVV10's energies, in HSE06's gap of 1.41 eV on r²SCAN's structure, has (0/−2) at 1.22 eV.", "At a charge of −2, it has 7 Se at 2.79 to 3.33 Å, where Sb had 5 Se at 2.57 to 2.98 Å, and lies 0.3 Å off the site. At a charge of 0, it has 4 Se at 2.38 to 2.50 Å, where Sb had 5 Se at 2.57 to 2.98 Å (of which 1 Se is now 3.45 Å away), and lies 0.8 Å off the site.", "The defect's own relaxation in HSE06 gained 0.02 eV at 0, 0.01 eV at −1 and 0.04 eV at −2.", "The following capture's numbers are only for information, and aren't settled, since one of its two states isn't counted as stable. At a charge of −2 the defect can capture a hole from the valence-band top, which frees 1.05 eV. The atoms then move, by 8.2 amu^½ Å in mass-weighted distance, and give 0.60 eV to phonons, so the emission peaks at 0.46 eV. Of that relaxation, 0.09 eV is the correction for the cell's size, mostly for the ions' polarisation beyond it. The motion and its forces are only those within the cell. By the forces that set off that motion, the phonons' mean energy is 12 meV, and so the Huang–Rhys factor is 49. That makes the band 0.20 eV wide at half its height in the cold, and 0.42 eV at 300 K. The two states' parabolas cross 0.09 eV up, which is the classical barrier to capture without light. Any error in HSE06's gap passes into these energies. This capture is at the level (−1/−2), 1.05 eV above the valence-band top and 0.39 eV below the conduction-band bottom. That isn't among the levels above, since the state at a charge of −1 misses being stable by 0.21 eV where it comes nearest. In that state, with one unpaired electron and 33% of the atoms' spin on one Ga, it has 5 Se at 2.47 to 2.86 Å, where Sb had 5 Se at 2.57 to 2.98 Å, and lies 0.3 Å off the site."], "on DD-RSH-CAM": ["Our DFT code then relaxed the perfect cell and three of the defect's structures in DD-RSH-CAM, on the same lattice but without dispersion forces. The perfect cell's atoms moved by up to 0.03 Å, which gained 0.07 eV, and the defect's structures were given the same moves beforehand. The valence-band top and the gap of 1.37 eV are DD-RSH-CAM's by our DFT code for the crystal's own cell, whose atoms were relaxed likewise, but on a k-mesh and with its symmetry kept. That widened the gap by 0.02 eV. DD-RSH-CAM's share of exact exchange falls from 100% at short range to 7% at long range, which is the inverse of the crystal's electronic permittivity, and is half way between at 0.4 Å.", "At each structure's end our DFT code searched for a lower electronic state, with the net spin free. The atoms were held in that search, so it can miss a state that is lower only once they have moved. For the states that count it found none more than 0.03 eV lower.", "With r²SCAN+rVV10, VASP also relaxed the states that are stable or nearly so in a larger supercell, of 120 atoms whose images lie 16.7 Å apart, and corrected them likewise. That changed their energies by 0.00 eV at 0, 0.00 eV at −1 and +0.03 eV at −2. In that cell they and the perfect crystal were last relaxed with four k-points in place of one, which by itself changed their energies by up to 0.01 eV, except that a state with a trapped or a widely spread carrier kept one, and takes that change from a state without it. DD-RSH-CAM wasn't run in that cell, and its energies at those charges are given the same changes. Any other charge takes the change of the nearest one that was repeated.", "As the Fermi level rises through the gap, the defect's charge goes from 0 to −2. (0/−2) lies 1.24 eV above the valence-band top and 0.13 eV below the conduction-band bottom. It takes more than one electron at once (negative U), and there the charge −1 lies 0.18 eV higher. No positive state was found to be stable in the gap.", "Counting from the valence-band top, the study from r²SCAN+rVV10's energies, in HSE06's gap of 1.4 eV, has (0/−2) at 1.22 eV. That puts (0/−2) 0.19 eV below HSE06's conduction-band bottom.", "At a charge of −2, it has 7 Se at 2.77 to 3.32 Å, where Sb had 5 Se at 2.57 to 2.98 Å, and lies 0.3 Å off the site. At a charge of 0, it has 4 Se at 2.39 to 2.51 Å, where Sb had 5 Se at 2.57 to 2.98 Å (of which 1 Se is now 3.44 Å away), and lies 0.8 Å off the site.", "The defect's own relaxation in DD-RSH-CAM gained 0.02 eV at 0, 0.01 eV at −1 and 0.02 eV at −2.", "The following capture's numbers are only for information, and aren't settled, since one of its two states isn't counted as stable. At a charge of −2 the defect can capture a hole from the valence-band top, which frees 1.07 eV. The atoms then move, by 8.0 amu^½ Å in mass-weighted distance, and give 0.53 eV to phonons, so the emission peaks at 0.54 eV. Of that relaxation, 0.09 eV is the correction for the cell's size, mostly for the ions' polarisation beyond it. The motion and its forces are only those within the cell. By the forces that set off that motion, the phonons' mean energy is 12 meV, and so the Huang–Rhys factor is 43. That makes the band 0.19 eV wide at half its height in the cold, and 0.39 eV at 300 K. The two states' parabolas cross 0.13 eV up, which is the classical barrier to capture without light. Any error in DD-RSH-CAM's gap passes into these energies. This capture is at the level (−1/−2), 1.07 eV above the valence-band top and 0.30 eV below the conduction-band bottom. That isn't among the levels above, since the state at a charge of −1 misses being stable by 0.18 eV where it comes nearest. In that state, with one unpaired electron and 32% of the atoms' spin on one Ga, it has 5 Se at 2.48 to 2.86 Å, where Sb had 5 Se at 2.57 to 2.98 Å, and lies 0.3 Å off the site."]}, "run_times": ["HSE06 single point, with a search for lower states, in our DFT code, 2 runs (60 atoms): 531 to 592 s each on 8 vCPUs (AMD EPYC, Intel Xeon).", "HSE06 relaxation, with a search for lower states, in our DFT code, 4 runs (60 atoms): 516 to 749 s each on 8 vCPUs (AMD EPYC, Intel Xeon).", "HSE06 band edges of the host in our DFT code (20 atoms): 21 s on 16 vCPUs (AMD EPYC).", "HSE06 relaxation of the host's own cell in our DFT code (20 atoms): 90 s on 8 vCPUs (AMD EPYC).", "HSE06 band edges of the host in our DFT code (20 atoms): 42 s on 8 vCPUs (Intel Xeon).", "DD-RSH-CAM single point, with a search for lower states, in our DFT code, 2 runs (60 atoms): 296 to 727 s each on 8 vCPUs (AMD EPYC, Intel Xeon).", "DD-RSH-CAM relaxation, with a search for lower states, in our DFT code, 4 runs (60 atoms): 713 to 1,338 s each on 8 vCPUs (AMD EPYC, Intel Xeon).", "DD-RSH-CAM band edges of the host in our DFT code (20 atoms): 33 s on 16 vCPUs (AMD EPYC).", "DD-RSH-CAM relaxation of the host's own cell in our DFT code (20 atoms): 147 s on 8 vCPUs (AMD EPYC).", "DD-RSH-CAM band edges of the host in our DFT code (20 atoms): 92 s on 8 vCPUs (AMD EPYC).", "HSE06 single point of a reference in our DFT code, 2 runs (2 to 4 atoms): 18 to 23 s each on 8 vCPUs (AMD EPYC).", "r²SCAN+rVV10 single point, with a search for lower states, in our DFT code, 3 runs (60 atoms): 130 to 195 s each on 8 vCPUs (AMD EPYC, Intel Xeon).", "r²SCAN+rVV10 single point of a reference in our DFT code, 2 runs (2 to 4 atoms): 4 to 10 s each on 8 vCPUs (AMD EPYC)."]}